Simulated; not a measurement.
{"formula": "Y6CrGe2S14", "space_group": "P1", "property": "surface energy and band edges", "of": {"face": "(1 0 0)", "terminations": ["half a plane of S, with S at 0.13 Å beneath it as cut", "half a plane of S, with S at 1.23 Å beneath it as cut"]}, "method": {"name": "r²SCAN on a slab", "program": "dft"}, "notes": ["The cut leaves half of one plane on each side, and a face that ends in a whole plane can have very different values.", "The slab's two sides differ, so its energy and stress are their means, and any pair of numbers is in the order of the terminations.", "The slab is bare and stoichiometric. A learned potential (PET-OMat) chose its cut.", "The remaining notes are on the crystal's structure and ground state.", "r²SCAN can choose the wrong magnetic order, or give one to a crystal that really has none."], "caution": "Some of these results are doubtful; see the notes after them.", "values": {"mean_surface_energy_J_per_m2": null, "ionisation_energy_eV": null, "electron_affinity_eV": null}, "structure": {"cell": {"a": 5.897, "b": 9.684, "c": 9.783, "alpha": 60.57, "beta": 89.49, "gamma": 89.98}, "sites": [["Y", "1a", 0, 0, 0], ["Y", "1a", 0.0007, 0.5028, 0.9211], ["Y", "1a", 0.492, 0.6438, 0.1419], ["Y", "1a", 0.4914, 0.7239, 0.5634], ["Y", "1a", 0.4941, 0.2177, 0.64], ["Y", "1a", 0.9953, 0.0859, 0.414], ["Cr", "1a", 0.8036, 0.865, 0.7743], ["Ge", "1a", 0.4229, 0.1938, 0.1124], ["Ge", "1a", 0.9138, 0.5305, 0.4463], ["S", "1a", 0.0387, 0.1076, 0.6816], ["S", "1a", 0.0411, 0.7663, 0.6316], ["S", "1a", 0.0559, 0.7067, 0.0396], ["S", "1a", 0.2629, 0.9568, 0.2553], ["S", "1a", 0.2636, 0.3434, 0.1999], ["S", "1a", 0.2673, 0.2852, 0.8769], ["S", "1a", 0.2864, 0.5266, 0.4508], ["S", "1a", 0.5565, 0.0167, 0.52], ["S", "1a", 0.5723, 0.9601, 0.923], ["S", "1a", 0.5731, 0.6222, 0.8788], ["S", "1a", 0.7563, 0.3838, 0.3554], ["S", "1a", 0.756, 0.7674, 0.3046], ["S", "1a", 0.7545, 0.4383, 0.6818], ["S", "1a", 0.7948, 0.1974, 0.1097]], "relaxed_in": "r²SCAN", "starting_structure": "a calculated one from the Materials Project", "slab": {"atoms": 138, "thickness_A": 17.7, "surface_cell": {"a": 9.78, "b": 16.87, "gamma": 89.1}}}, "ground_state": {"method": "r²SCAN", "program": "dft", "energy_above_hull_meV_per_atom": 16, "magnetic_order": "antiferromagnetic"}, "notes_on_the_results": {"notes": ["As cut, the slab has an electric field inside, from a polar cut or from charge that passes between its sides, and it wasn't relaxed. Another termination of this face needn't have one. Such a field tilts a slab's levels, and makes its energy depend on its thickness. So its figures are unreliable, and none is given as a value.", "The cut breaks 10.3 Y–S (2.73 to 3.44 Å) and 3.0 Ge–S (2.20 to 2.23 Å) bonds per nm², besides 2.4 Y–S (3.51 to 3.52 Å) contacts, for the two new faces together.", "The remaining notes are on the crystal's structure and ground state.", "Without a U, the gap in r²SCAN of a compound with moments on an open d shell can be several times too narrow."], "on_the_method": {"known_error": "None applies, since it gives no value."}}, "run_times": {"this_property": ["The learned potential PET-OMat, first guess at the structure, which DFT may not use (46 atoms): 11 s on 4 vCPUs (Intel Xeon).", "The learned potential PET-OMat, screening and relaxations of candidate slabs, 5 runs: from 77 s (at most 96 atoms, 1 face) to 4.7 min (at most 200 atoms, 6 faces) on 16 vCPUs (AMD EPYC), summing to 13 min.", "r²SCAN single point, 25 runs (spin-polarised): from 40 s (46 atoms, 36 k-points) to 11 min (138 atoms, 9 k-points, cell with vacuum) on 16 vCPUs, summing to 1.7 h.", "r²SCAN single point, 5 runs (138 atoms, spin-polarised, cell with vacuum): from 7.9 min (25 k-points) to 23 min (24 k-points) on 32 vCPUs, summing to 74 min.", "r²SCAN relaxation in a fixed cell, 6 runs (spin-polarised, cell with vacuum): from 1.9 min (92 atoms, 4 k-points, 7 steps) to 11 min (138 atoms, 6 k-points, 9 steps) on 16 vCPUs, summing to 34 min.", "r²SCAN single point with band energies, 5 runs (spin-polarised): from 18 s (46 atoms, 12 k-points, bands at 1 k-point) to 12 min (138 atoms, 9 k-points, bands at 14 k-points, cell with vacuum) on 16 vCPUs, summing to 32 min.", "HSE06 single point with band energies (46 atoms, 8 k-points, bands at 4 k-points, spin-polarised): 2.6 min on 32 vCPUs (AMD EPYC).", "HSE06 single point, 3 runs (92 atoms, 4 k-points, spin-polarised, cell with vacuum): 11 to 13 min each on 16 vCPUs, summing to 35 min.", "Together these used 99 vCPU-hours.", "These runs were for 8 cuts of its faces together."]}}